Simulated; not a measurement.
{"subject": "A step of wet etching: the Si–H bond of Si(SiH₃)₂(OH)–H, attacked in water by water, with 3 further water molecules", "context": "The cluster is a free molecule that stands for one site of silicon, with no lattice to hold it. The etchant is met in rinses and every aqueous bath. Clusters and etchants are crossed systematically, so this needn't be a workable etch, and one step's rate isn't a film's etch rate.", "cluster_smiles": "O[Si:1]([SiH3])([SiH3])[H:2]", "etchant_smiles": "[OH2:3]", "numbered_atoms": "1 is the centre, 2 leaves it, and 3 or an atom like it attacks. Protons on N, O, S and halogens are free to move, so the names are of the starting forms.", "total_charge": 0, "method": {"search": "A learned potential (OrbMol-v2), with a correction for the solvent that we fitted to DFT, searched at random for the complexes, intermediates and saddles, with protons passing directly or by way of the other molecules. It kept only paths on which the named etchant breaks the named bond, though a water may bind the centre too, and which leave the cluster's other bonds whole. So an attack by another of the molecules, on another bond or on a capping group may be faster. Most of that search ran on a quicker network that we taught to copy the potential, which then refined the lowest. All structures are closed shells, so no path by way of radicals, or of the solid's own electrons and holes, was searched.", "structures_and_vibrations": "B3LYP-D4 in PySCF, in a C-PCM continuum of water with SMD's radii (but at least 2 Å for metals), then converged the lowest candidates, followed each saddle downhill to both its ends by relaxations in short steps, and gave the vibrations, by differences of its forces. Its basis is def2-SVP on H to F, and def2-TZVP on heavier atoms without the main groups' f functions, with diffuse functions on N, chalcogens and halogens. Every structure, vibration and energy here is from DFT or beyond. ", "energies": "Final energies are single points by PySCF, in the def2-TZVPD basis with density fitting, in SMD's continuum of water at 25 °C, with SMD18's radii for Br and I and at least 2 Å for each metal. Elements past Kr have def2's scalar-relativistic core potentials, and there is no other relativity, no spin–orbit coupling and no counterpoise correction. The second continuum is C-PCM, with 1.2 times the van der Waals radii (1.32 Å for H, and at least 2.4 Å for metals) and no surface tensions. The values in a vacuum are on the same structures. There most ions with two or more negative charges don't bind their last electrons, which only the basis holds in. CCSD(T) is a composite estimate of its basis limit in a vacuum, with ωB97M-V's solvation energy added: Hartree–Fock in quadruple zeta, MP2's correlation extrapolated from triple and quadruple zeta (both by PySCF), and Psi4's DLPNO-CCSD(T) less its local MP2 in triple zeta, with its normal cut-offs, but for a tight one on pairs and looser ones on triples. The bases are jun-cc-pV(n+d)Z for H, B to F and Al to Cl, cc-pwCVnZ for the d block, and aug-cc-pwCVnZ less its highest diffuse shell for the heavier p block, with core potentials from Cu on. The d block's outer cores and the heavier p block's d shells are correlated, and other cores are frozen. On 14 small reactions of ours, the local approximation was 0.014 eV (0.6% of their mean size) from canonical CCSD(T) on average, and at most 0.04 eV (3%), and bound every complex a little too weakly.", "charges_and_bond_orders": "Charges, Wiberg's bond orders (both in intrinsic atomic orbitals) and frontier levels are ωB97M-V's in SMD. Atoms are numbered by their lines in that point's own structure, and angles are in degrees.", "free_energies": "A free energy adds to each method's energy the zero-point and thermal terms of a rigid rotor and harmonic oscillator, with Grimme's free-rotor entropy for soft modes, at 1 mol/L. Each state is the lowest arrangement that was found for it, with no symmetry number or entropy of conformers, so values are for one bond. Changes of conformer and of hydrogen bonds, the moves of protons away from an intermediate's centre or within the reactants' and products' complexes, and a metal's uptake of water are all taken to be fast.", "barriers_and_rates": "The barrier is the largest rise in free energy along the path, from the separate reactants, their complex, or any intermediate that is reached before that rise's top. B3LYP-D4, with estimated thermal terms, judges which minima off the path are so reached. But where such a minimum seemed deep enough to raise the barrier, and its way in lay within about 30 kJ/mol of that top, ωB97M-V at 25 °C settles it for all methods. Every method's barrier is along the path that is lowest by ωB97M-V, which needn't be its own lowest. Rates are Eyring's, with no tunnelling or recrossing. The continuum is that of pure water at 25 °C at every temperature, which is a rough stand-in for a hot or concentrated bath, and its own entropy is counted in the energy. Bringing molecules together costs a gas's entropy here, so a barrier from the separate reactants probably grows too fast with temperature, by roughly 15 kJ/mol in 100 K, and these rates give no reliable activation energy."}, "known_errors": "These calculations missed their check against measurements, in every method. On 31 measured rates of molecules in water, ωB97M-V's barriers are 13 kJ/mol (17%) off on average, which is over a hundredfold in rate. It orders 49 of 53 clearly different pairs of molecules' rates rightly, but its differences are about as far off as the measured ones are large. Against 19 etch rates of Si, Ge and their compounds, each taken as one site's barrier, it's 27 kJ/mol (30%) off, and orders only 16 of 21 clear pairs rightly, so it doesn't predict selectivities. Its 22 activation energies are 30 kJ/mol (51%) too low on average. No molecule tested an oxidation, fluoride's attack on Si, or any bond of Si or Ge but Si–O, and nothing tested HfO₂, ZrO₂, a low-k film or any III–V compound but AlN. For Si–Si and Si–H bonds, ωB97M-V's barriers are 4 kJ/mol (5%) off on average against five etch rates of silicon, in baths with no oxidant. In our own tests, three new searches in place of the one, with an earlier and less thorough way of following them up, moved 102 barriers by 4 kJ/mol (6%) on average, 13 of them by over 10, and by at most 26. Converging and vibrating the structures again in a triple-zeta basis on every atom moved 21 smaller cases' barriers by 1.2 kJ/mol (1.4%) on average, and by at most 4. The forces leave out the grid's response. Adding it, on a finer grid, moved 34 structures' free energies by 0.3 kJ/mol on average (0.4% of a typical barrier), and by at most 3.", "separate_reactants": {"about": "The zero of every level is the cluster alone at 1 mol/L, and the etchant together with its waters at 13.8 mol/L, which is pure water's 55.3 shared among such clusters, each in the continuum.", "cluster": {"centre": "Si2", "centre's_charge": 0.7, "centre's_neighbours": [{"atoms": "Si2–H6", "group": "H, which leaves", "length_ang": 1.486, "bond_order": 0.93, "charge": -0.14}, {"atoms": "Si2–O1", "group": "OH", "length_ang": 1.676, "bond_order": 0.74, "charge": -0.91, "hydrogen_bonds_accepted": 0, "angle_from_the_leaving_atom": 104}, {"atoms": "Si2–Si3", "group": "SiH₃", "length_ang": 2.355, "bond_order": 0.96, "charge": 0.35, "angle_from_the_leaving_atom": 110}, {"atoms": "Si2–Si4", "group": "SiH₃", "length_ang": 2.355, "bond_order": 0.96, "charge": 0.35, "angle_from_the_leaving_atom": 109}], "highest_filled_eV": -9.28, "lowest_empty_eV": 0.769}, "etchant_with_its_waters": {"molecules": "4 H₂O", "highest_filled_eV": -11.552}}, "mechanism": "associative: the centre takes a new group, and the bond breaks afterwards", "lowest_path_found": [{"point": "the reactants' complex", "molecules": "Si₃H₈O + 4 H₂O", "free_energy_at_25_C_kJ_per_mol": {"ωB97M-V": 12.1, "PBE0-D3(BJ)": 7.9, "r²SCAN-D4": 8.0, "LC-ωPBE-D3(BJ)": 10.4, "CCSD(T)": 14.4, "ωB97M-V in C-PCM": 14.0}, "energy_without_thermal_terms_by_ωB97M-V_kJ_per_mol": -33.3, "centre": "Si2", "centre's_charge": 0.68, "centre's_neighbours": [{"atoms": "Si2–H5", "group": "H, which leaves", "length_ang": 1.492, "bond_order": 0.9, "charge": -0.16}, {"atoms": "Si2–O1", "group": "OH", "length_ang": 1.669, "bond_order": 0.75, "charge": -0.9, "hydrogen_bonds_accepted": 1, "angle_from_the_leaving_atom": 110}, {"atoms": "Si2–Si3", "group": "SiH₃", "length_ang": 2.351, "bond_order": 0.98, "charge": 0.36, "angle_from_the_leaving_atom": 109}, {"atoms": "Si2–Si4", "group": "SiH₃", "length_ang": 2.355, "bond_order": 0.97, "charge": 0.34, "angle_from_the_leaving_atom": 108}]}, {"point": "saddle 1", "what": "Between the two ends of its descents, Si2–O9 forms, H22 moves from O8 to O6 and H23 moves from O9 to O8.", "unstable_mode_per_cm": "675i", "that_mode_mostly_changes": ["O6–H22", "O8–H22"], "free_energy_at_25_C_kJ_per_mol": {"ωB97M-V": 91.0, "PBE0-D3(BJ)": 80.9, "r²SCAN-D4": 74.4, "LC-ωPBE-D3(BJ)": 89.6, "CCSD(T)": 103.7, "ωB97M-V in C-PCM": 98.1}, "energy_without_thermal_terms_by_ωB97M-V_kJ_per_mol": 45.6, "note": "By ωB97M-V, with the thermal terms, it lies under a neighbouring minimum, and so is no barrier from that side.", "centre": "Si2", "centre's_charge": 0.8, "centre's_neighbours": [{"atoms": "Si2–H5", "group": "H, which leaves", "length_ang": 1.573, "bond_order": 0.74, "charge": -0.29}, {"atoms": "Si2–O1", "group": "OH", "length_ang": 1.734, "bond_order": 0.62, "charge": -0.87, "hydrogen_bonds_accepted": 1, "angle_from_the_leaving_atom": 89}, {"atoms": "Si2–Si3", "group": "SiH₃", "length_ang": 2.357, "bond_order": 0.92, "charge": 0.3, "angle_from_the_leaving_atom": 89}, {"atoms": "Si2–Si4", "group": "SiH₃", "length_ang": 2.361, "bond_order": 0.93, "charge": 0.31, "angle_from_the_leaving_atom": 87}, {"atoms": "Si2–O9", "group": "OH", "length_ang": 1.85, "bond_order": 0.43, "charge": -0.88, "hydrogen_bonds_accepted": 1, "angle_from_the_leaving_atom": 173}], "other_changing_bonds": [{"atoms": "O6–H22", "length_ang": 1.233, "bond_order": 0.4}, {"atoms": "O8–H22", "length_ang": 1.188, "bond_order": 0.44}, {"atoms": "O8–H23", "length_ang": 1.056, "bond_order": 0.61}, {"atoms": "O9–H23", "length_ang": 1.459, "bond_order": 0.23}]}, {"point": "intermediate 1", "what": "an adduct", "molecules": "Si₃H₉O₂⁻ + H₃O⁺ + 2 H₂O", "free_energy_at_25_C_kJ_per_mol": {"ωB97M-V": 95.8, "PBE0-D3(BJ)": 89.5, "r²SCAN-D4": 80.8, "LC-ωPBE-D3(BJ)": 97.7, "CCSD(T)": 106.6, "ωB97M-V in C-PCM": 100.2}, "energy_without_thermal_terms_by_ωB97M-V_kJ_per_mol": 37.8, "centre": "Si2", "centre's_charge": 0.79, "centre's_neighbours": [{"atoms": "Si2–H5", "group": "H, which leaves", "length_ang": 1.567, "bond_order": 0.75, "charge": -0.28}, {"atoms": "Si2–O1", "group": "OH", "length_ang": 1.746, "bond_order": 0.6, "charge": -0.82, "hydrogen_bonds_accepted": 1, "angle_from_the_leaving_atom": 88}, {"atoms": "Si2–Si3", "group": "SiH₃", "length_ang": 2.359, "bond_order": 0.93, "charge": 0.3, "angle_from_the_leaving_atom": 89}, {"atoms": "Si2–Si4", "group": "SiH₃", "length_ang": 2.359, "bond_order": 0.93, "charge": 0.3, "angle_from_the_leaving_atom": 89}, {"atoms": "Si2–O7", "group": "OH", "length_ang": 1.838, "bond_order": 0.44, "charge": -0.87, "hydrogen_bonds_accepted": 2, "angle_from_the_leaving_atom": 172}]}, {"point": "saddle 2", "what": "Between the two ends of its descents, Si2–H5 breaks and H19 moves from O7 to H5.", "unstable_mode_per_cm": "601i", "that_mode_mostly_changes": ["H5–H19", "Si2–H5"], "free_energy_at_25_C_kJ_per_mol": {"ωB97M-V": 99.6, "PBE0-D3(BJ)": 89.2, "r²SCAN-D4": 81.5, "LC-ωPBE-D3(BJ)": 100.5, "CCSD(T)": 111.6, "ωB97M-V in C-PCM": 109.0}, "energy_without_thermal_terms_by_ωB97M-V_kJ_per_mol": 61.2, "centre": "Si2", "centre's_charge": 0.95, "centre's_neighbours": [{"atoms": "Si2–H5", "group": "H, which leaves", "length_ang": 1.781, "bond_order": 0.41, "charge": -0.33}, {"atoms": "Si2–O1", "group": "OH", "length_ang": 1.743, "bond_order": 0.59, "charge": -0.95, "hydrogen_bonds_accepted": 0, "angle_from_the_leaving_atom": 178}, {"atoms": "Si2–Si3", "group": "SiH₃", "length_ang": 2.346, "bond_order": 0.92, "charge": 0.31, "angle_from_the_leaving_atom": 78}, {"atoms": "Si2–Si4", "group": "SiH₃", "length_ang": 2.343, "bond_order": 0.92, "charge": 0.32, "angle_from_the_leaving_atom": 80}, {"atoms": "Si2–O9", "group": "OH", "length_ang": 1.715, "bond_order": 0.65, "charge": -0.87, "hydrogen_bonds_accepted": 1, "angle_from_the_leaving_atom": 85}], "other_changing_bonds": [{"atoms": "H5–H19", "length_ang": 1.171, "bond_order": 0.25}, {"atoms": "O7–H19", "length_ang": 1.094, "bond_order": 0.56}]}, {"point": "the products' complex", "molecules": "Si₃H₈O₂ + H₂ + 3 H₂O", "free_energy_at_25_C_kJ_per_mol": {"ωB97M-V": -59.2, "PBE0-D3(BJ)": -52.5, "r²SCAN-D4": -62.6, "LC-ωPBE-D3(BJ)": -56.6, "CCSD(T)": -57.8, "ωB97M-V in C-PCM": -60.9}, "energy_without_thermal_terms_by_ωB97M-V_kJ_per_mol": -80.2, "centre": "Si2", "centre's_charge": 1.05, "centre's_neighbours": [{"atoms": "Si2–H5", "group": "H₂, which leaves", "length_ang": 3.77, "bond_order": 0, "charge": -0.0}, {"atoms": "Si2–O1", "group": "OH", "length_ang": 1.655, "bond_order": 0.77, "charge": -0.93, "hydrogen_bonds_accepted": 0}, {"atoms": "Si2–Si3", "group": "SiH₃", "length_ang": 2.355, "bond_order": 0.93, "charge": 0.32}, {"atoms": "Si2–Si4", "group": "SiH₃", "length_ang": 2.354, "bond_order": 0.94, "charge": 0.34}, {"atoms": "Si2–O7", "group": "OH", "length_ang": 1.666, "bond_order": 0.75, "charge": -0.9, "hydrogen_bonds_accepted": 1}], "imaginary_modes_counted_as_real_per_cm": ["44i"]}], "barrier": {"at_25_C_kJ_per_mol": {"ωB97M-V": 99.6, "PBE0-D3(BJ)": 89.5, "r²SCAN-D4": 81.5, "LC-ωPBE-D3(BJ)": 100.5, "CCSD(T)": 111.6, "ωB97M-V in C-PCM": 109.0}, "range_over_the_methods_kJ_per_mol": 30.1, "that_range_as_percent_of_ωB97M-V's_barrier": 30, "by_ωB97M-V_it_runs": "from the separate reactants to saddle 2", "its_parts_by_ωB97M-V_kJ_per_mol": {"energy_in_a_vacuum": 83.1, "the_continuum": -21.9, "zero_point_energy": -6.5, "thermal_enthalpy": -1.9, "minus_T_times_entropy": 46.8}, "the_same_rise_by_the_structures'_B3LYP-D4_kJ_per_mol": 110.4}, "rates": [{"celsius": 25, "barrier_by_ωB97M-V_kJ_per_mol": 99.6, "log10_of_the_rate_per_second_in_pure_water": {"ωB97M-V": -4.7, "PBE0-D3(BJ)": -2.9, "r²SCAN-D4": -1.5, "LC-ωPBE-D3(BJ)": -4.8, "CCSD(T)": -6.8, "ωB97M-V in C-PCM": -6.3}}, {"celsius": 80, "barrier_by_ωB97M-V_kJ_per_mol": 108.7, "log10_of_the_rate_per_second_in_pure_water": {"ωB97M-V": -3.2, "PBE0-D3(BJ)": -1.9, "r²SCAN-D4": -0.6, "LC-ωPBE-D3(BJ)": -3.3, "CCSD(T)": -5.0, "ωB97M-V in C-PCM": -4.6}}, {"celsius": 160, "barrier_by_ωB97M-V_kJ_per_mol": 122.1, "log10_of_the_rate_per_second_in_pure_water": {"ωB97M-V": -1.8, "PBE0-D3(BJ)": -0.8, "r²SCAN-D4": 0.2, "LC-ωPBE-D3(BJ)": -1.9, "CCSD(T)": -3.2, "ωB97M-V in C-PCM": -2.9}}], "net_reaction": {"about": "That bond's reaction with the neutral reagent, between separate molecules in the continuum with no explicit water, each at 1 mol/L but for water, which is pure. Against eight measured equilibria, ωB97M-V's net reactions are 28 kJ/mol (109%) too favourable for the four in which HF replaces a borate's OH, and 6 (47%) off on average for the rest.", "smiles": "O + O[SiH]([SiH3])[SiH3] >> O[Si](O)([SiH3])[SiH3] + [H][H]", "free_energy_at_25_C_kJ_per_mol": {"ωB97M-V": -73.5, "PBE0-D3(BJ)": -64.8, "r²SCAN-D4": -76.7, "LC-ωPBE-D3(BJ)": -69.2, "CCSD(T)": -71.4, "ωB97M-V in C-PCM": -81.1}, "energy_without_thermal_terms_by_ωB97M-V_kJ_per_mol": -62.2}, "other_saddles_or_held_points": {"about": "These are the structures' own B3LYP-D4 energies, with no thermal terms, above the reactants' complex. None is on the paths above.", "list": [{"between": ["intermediate 1", "an adduct"], "is_a_saddle": true, "energy_kJ_per_mol": 84.1, "changing_bonds_ang": ["O–H 1.18", "O–H 1.23"]}, {"between": ["the reactants' complex", "a side reaction's product"], "is_a_saddle": true, "energy_kJ_per_mol": 93.3, "changing_bonds_ang": ["O–H 1.54", "O–H 1.03", "O–H 1.23", "O–H 1.19", "O–H 1.03", "O–H 1.54"]}, {"between": ["the products' complex", "an adduct"], "is_a_saddle": true, "energy_kJ_per_mol": 114.7, "changing_bonds_ang": ["Si–H 1.72", "H–H 1.13", "O–H 1.49", "O–H 1.11", "O–H 1.04"]}, {"between": ["the reactants' complex", "the products' complex"], "is_a_saddle": true, "energy_kJ_per_mol": 124.3, "changing_bonds_ang": ["Si–H 1.67", "H–H 1.32", "O–H 1.27", "O–H 1.16", "O–H 1.04"]}]}, "starts_in_the_search": 8619, "series": ["Si–H, with OH or SiH₃ on the centre, in which what changes is the number of SiH₃ groups on the centre", "M(OH)–H with two M′H₃ groups, in which what changes is the elements M and M′", "Si(SiH₃)(OH)R–H, in which what changes is the group R on the centre", "Si(SiH₃)₂(OH)–H with each etchant"], "structures_ang": {"the separate cluster": ["O -0.884 -1.201 -1.616", "Si -0.354 0.138 -0.758", "Si -1.498 0.364 1.288", "Si 1.972 0.069 -0.392", "H -0.777 -2.074 -1.207", "H -0.682 1.289 -1.640", "H -1.045 1.600 1.982", "H -2.969 0.446 1.080", "H -1.213 -0.800 2.169", "H 2.719 -0.046 -1.674", "H 2.406 1.311 0.303", "H 2.326 -1.096 0.463"], "the reactants' complex": ["O 0.808 0.159 1.464", "Si 0.556 1.647 0.752", "Si 2.162 1.946 -0.939", "Si -1.607 1.836 -0.159", "H 0.728 2.726 1.768", "O -1.332 -1.201 2.199", "O 2.131 -1.684 -0.069", "O -2.141 -2.060 -0.237", "O 0.032 -1.652 -1.842", "H 1.711 -1.073 0.582", "H 1.909 1.016 -2.071", "H 2.074 3.341 -1.449", "H 3.541 1.712 -0.434", "H -1.796 3.230 -0.647", "H -2.661 1.546 0.850", "H -1.784 0.912 -1.308", "H -2.031 -0.629 2.553", "H 0.000 -0.337 1.796", "H 0.820 -1.690 -1.244", "H 2.229 -2.528 0.398", "H -2.327 -3.011 -0.271", "H -1.682 -1.535 1.330", "H -1.366 -1.926 -0.841", "H 0.023 -0.745 -2.183"], "saddle 1": ["O -1.295 -0.160 -1.116", "Si -1.030 -0.620 0.534", "Si 0.437 0.627 1.894", "Si -2.177 -2.344 1.669", "H -2.199 0.341 0.963", "O 0.725 0.855 -2.498", "O 1.303 3.232 -1.396", "O 2.156 -0.829 -1.535", "O 0.263 -1.743 -0.165", "H -2.038 0.459 -1.174", "H 0.672 1.986 1.311", "H 1.797 0.059 2.144", "H -0.178 0.869 3.234", "H -3.419 -2.721 0.926", "H -1.451 -3.627 1.923", "H -2.632 -1.840 2.999", "H 0.922 1.755 -2.111", "H -0.107 0.533 -2.035", "H 0.757 3.965 -1.726", "H 1.088 3.172 -0.450", "H 2.826 -0.443 -0.947", "H 1.544 0.051 -2.046", "H 1.411 -1.251 -0.919", "H 0.623 -2.326 0.520"], "intermediate 1": ["O 0.661 -0.698 -1.312", "Si -0.341 -1.148 0.046", "Si 0.553 -1.962 2.071", "Si -2.698 -1.165 -0.067", "H -0.329 -2.611 -0.515", "O 2.209 1.811 0.584", "O -0.206 0.628 0.504", "O -0.784 2.433 -1.411", "O 1.586 1.537 -1.910", "H 0.857 -1.449 -1.890", "H -0.146 -3.221 2.471", "H 0.510 -1.051 3.255", "H 1.992 -2.330 1.895", "H -3.424 -0.087 0.670", "H -3.157 -1.066 -1.487", "H -3.224 -2.466 0.446", "H 1.344 1.330 0.712", "H 2.896 1.207 0.904", "H -0.697 0.805 1.320", "H 2.023 1.751 -1.015", "H -0.710 1.814 -0.632", "H 0.714 2.062 -1.874", "H -0.866 3.322 -1.032", "H 1.235 0.555 -1.732"], "saddle 2": ["O 3.019 -0.669 -0.729", "Si 1.283 -0.536 -0.644", "Si 0.571 -1.765 -2.511", "Si 1.156 1.801 -0.760", "H -0.485 -0.328 -0.566", "O -0.769 -1.048 2.793", "O -2.162 0.015 0.914", "O -2.377 2.589 1.323", "O 1.109 -1.293 0.885", "H 3.375 -1.568 -0.802", "H -0.239 -0.867 -3.385", "H 1.625 -2.375 -3.379", "H -0.328 -2.882 -2.095", "H 2.425 2.553 -0.996", "H 0.216 2.177 -1.855", "H 0.572 2.346 0.502", "H -0.032 -1.201 2.141", "H -1.515 3.003 1.154", "H -1.377 -0.131 0.166", "H -1.737 -0.389 1.752", "H -2.249 1.015 1.061", "H -1.063 -1.931 3.067", "H -2.984 3.018 0.697", "H 1.967 -1.534 1.269"], "the products' complex": ["O 0.874 -1.040 -0.803", "Si -0.243 0.180 -0.846", "Si -2.263 -0.575 -1.791", "Si 0.794 1.941 -2.013", "H 3.119 0.205 0.862", "O -0.032 -3.175 0.595", "O -0.670 0.667 0.689", "O 1.096 2.240 1.964", "O -1.420 -1.492 2.265", "H 0.610 -1.873 -0.326", "H -3.245 0.538 -1.906", "H -2.867 -1.643 -0.948", "H -2.031 -1.130 -3.152", "H 2.069 2.335 -1.355", "H 1.094 1.536 -3.413", "H -0.099 3.130 -2.054", "H 0.652 -3.640 1.099", "H -0.556 -2.672 1.268", "H -1.223 -0.662 1.771", "H -0.033 1.253 1.181", "H 1.110 3.137 1.593", "H 1.980 1.884 1.778", "H 3.667 0.452 1.330", "H -2.382 -1.594 2.211"]}, "run_times": ["search by a learned potential (OrbMol-v2) plus a model of solvation (24 atoms): 642 s on 32 vCPUs (AMD EPYC).", "convergence of saddles, with the descents to their ends, by B3LYP-D4 in C-PCM water, in PySCF, 6 runs (24 atoms): 206 to 1,366 s each on 8 vCPUs (AMD EPYC, Intel Xeon).", "relaxation of the lowest candidates by B3LYP-D4 in C-PCM water, in PySCF, 3 runs (24 atoms): 260 to 550 s each on 8 vCPUs (AMD EPYC, Intel Xeon).", "vibrations by B3LYP-D4 in C-PCM water, in PySCF, 5 runs (24 atoms): 462 to 617 s each on 16 vCPUs (AMD EPYC, Intel Xeon).", "search by a learned potential (OrbMol-v2) plus a model of solvation, 3 runs (12 to 13 atoms): 17 to 287 s each on 16 vCPUs (AMD EPYC).", "relaxation of the lowest candidates by B3LYP-D4 in C-PCM water, in PySCF, 5 runs (2 to 13 atoms): 12 to 133 s each on 4 vCPUs (AMD EPYC).", "vibrations by B3LYP-D4 in C-PCM water, in PySCF, 5 runs (2 to 13 atoms): 4 to 368 s each on 4 vCPUs (AMD EPYC, Intel Xeon).", "search by a learned potential (OrbMol-v2) plus a model of solvation, 2 runs (2 to 3 atoms): 10 to 13 s each on 4 vCPUs (AMD EPYC).", "def2-TZVPD single points in PySCF, in four functionals in SMD water, and in ωB97M-V also in C-PCM and a vacuum, 10 runs (2 to 24 atoms): 5 to 752 s each on 4 vCPUs (AMD EPYC, Intel Xeon)."]}